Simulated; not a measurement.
{"subject": "Segregation of S in place of Co to the coincidence interface of B20 CoSi(001) with two sheets of graphene", "series": ["Guests in place of Co at the coincidence interface of B20 CoSi(001) with two sheets of graphene, in which the guest changes", "S in place of Co at the interfaces of CoSi (B20), in which the other material or the faces that meet changes"], "method": "Plane-wave PAW r²SCAN+rVV10, at a cutoff of 510 eV, with no spin–orbit coupling, zero-point energy or entropy. The periodic cell has 156 sites and one guest for every 0.77 nm² of the interface, 8.7 Å from its images. Its size is fixed, and its second interface, whose atoms are held, is 14.8 Å away across the CoSi. The learned potential PET-MAD proposed forms at the interface from 102 starts. r²SCAN+rVV10 relaxed 12 of those forms, mostly the likeliest to be lowest. The perfect crystal, in a cell of 128 sites, was searched likewise. Throughout, the perfect crystal included, the guest replaces one Co atom. It may prefer another sort of site, which isn't compared here. A guest beside a vacancy wasn't tried, and a large one may lie lower there. Nor was it tried on the sites of the C or inside that, where it may lie lower. Relaxations ran to 0.015 eV/Å, looser than the program's default, on 5 k-points with a Gaussian smearing of 0.25 eV. Each energy is a single point on 34 k-points, at a smearing of 0.15 eV, with a search for lower electronic states, extrapolated to no smearing. In those the program solves a few k-points and interpolates to the rest, which isn't its default, and the search's trials take a coarser mesh. The other cells' meshes are about as dense. The other methods are such single points on r²SCAN+rVV10's lowest structures, scaled to their own volume of CoSi: rev-vdW-DF2 (390 eV, lengths × 1.0103) and RPBE+D4 (390 eV, lengths × 0.9977). Neighbours are an element's atoms up to 1.25 times as far as its nearest. A segregation energy is a form's energy less that of the guest's lowest form in the perfect crystal, so a negative one means that the interface binds it. The perfect crystal's lowest form was also relaxed in r²SCAN in a cell of 432 sites. That changes its lowest energy by -0.16 eV in r²SCAN, and the segregation energies count from there. r²SCAN+rVV10, rev-vdW-DF2 and RPBE+D4 take r²SCAN's change. Whether the guest would dissolve or precipitate isn't tested.", "known_errors": "In our tests on 6 cases at interfaces, twice the area moved the lowest segregation energy by 0.04 eV on average (8% of the mean size, and at most 0.11 eV), and the change in the work of separation by 0.07 eV on average (8% of the mean size, and at most 0.18 eV). Harder searches on other potentials found a form over 0.05 eV lower, in the bulk or at the interface, in none of 20 random cases, and on the faces in 4 of 20. None of those tests had a compound wire or SiO2. ", "lab_check": "Too few measurements could be compared to pass or fail our segregation energies at interfaces. Against the only one, a loosely measured enthalpy at Al's interface with Al₂O₃, r²SCAN bound the guest too weakly, by 57% of the measured size.", "clean_interface": {"method": "r²SCAN+rVV10", "surface_cells_of_wire_and_partner": [4, 15], "angle_between_their_shortest_lattice_vectors_deg": 15.0, "wire_strain_percent": 0, "partner_principal_strains_percent": [0.8, -3.0], "wire_thickness_A": 14.8, "partner_thickness_A": 6.5, "wire_atoms_in_a_full_layer": 16, "wire_atoms_added_at_the_interface": 0, "wires_outer_layers": [{"atoms": 16, "spacing_from_the_partners_first_layer_A": 3.54}], "pairs_across_the_interface": {"Co-C": {"shortest_A": 3.15}, "Si-C": {"shortest_A": 3.19}}, "work_of_separation_J_m2": 0.43, "work_of_parting_one_layer_within_the_wire_J_m2": 3.85, "doubts": ["Some of these results are doubtful; see the notes after them."], "found_by": "learned potentials' searches over translations and the number of the wire's formula units, with the lowest forms relaxed in r²SCAN+rVV10. The orientation and termination were chosen, and the interface was kept sharp.", "notes_on_the_results": {"doubts": ["It has an electronic state 0.74 eV a cell below the one in which it was relaxed."]}}, "doubts": ["Some of these results are doubtful; see the notes after them."], "in_the_perfect_crystal": [{"form": "in place of Co", "r²SCAN+rVV10": {"site_without_the_guest": {"neighbours": "7 Si at a mean 2.35 Å and 6 Co at a mean 2.69 Å", "Voronoi_volume_A3": 10.4}, "guest_off_that_site_A": 0.68, "guest_to_neighbours_A": {"Co": [2.15, 2.23], "Si": [2.23, 2.26, 2.37, 2.54, 2.56]}, "guest_Voronoi_volume_A3": 11.3, "largest_move_of_the_host_A": 0.28, "guest_Bader_charge_e": -1.33}}], "at_the_interface": [{"form": "off its site, 0.8 Å from the plane, with one Co site (the roomiest) left empty 1.6 Å away", "such_places_per_nm2": 1.31, "r²SCAN+rVV10": {"site_without_the_guest": {"neighbours": "5 Si at a mean 2.30 Å and 3 Co at a mean 2.66 Å", "Voronoi_volume_A3": 14.3}, "guest_off_that_site_A": 1.57, "guest_to_neighbours_A": {"Co": [2.19], "Si": [2.22, 2.29], "C": [2.83, 2.91, 2.93, 3.1, 3.16, 3.24, 3.45]}, "guest_Voronoi_volume_A3": 18.4, "largest_move_of_the_host_A": 0.35, "guest_Bader_charge_e": -1.13, "segregation_energy_eV": -4.51}}, {"form": "off its site, 0.8 Å from the plane, with one Co site left empty 1.6 Å away", "such_places_per_nm2": 1.31, "r²SCAN+rVV10": {"site_without_the_guest": {"neighbours": "5 Si at a mean 2.30 Å and 3 Co at a mean 2.66 Å", "Voronoi_volume_A3": 14.3}, "guest_off_that_site_A": 1.62, "guest_to_neighbours_A": {"Co": [2.19], "Si": [2.21, 2.31], "C": [2.75, 2.94, 2.97, 3.16, 3.34, 3.4]}, "guest_Voronoi_volume_A3": 18.6, "largest_move_of_the_host_A": 0.32, "guest_Bader_charge_e": -1.11, "segregation_energy_eV": -4.51}}, {"form": "off its site, 0.8 Å from the plane, with one Co site left empty 2.5 Å away", "such_places_per_nm2": 1.31, "r²SCAN+rVV10": {"site_without_the_guest": {"neighbours": "5 Si at a mean 2.29 Å and 3 Co at a mean 2.66 Å", "Voronoi_volume_A3": 14.2}, "guest_off_that_site_A": 2.45, "guest_to_neighbours_A": {"Si": [2.12, 2.14], "Co": [2.28, 2.81], "C": [2.86, 2.89, 2.94, 3.04, 3.05, 3.12, 3.55, 3.57]}, "guest_Voronoi_volume_A3": 17.6, "largest_move_of_the_host_A": 0.38, "guest_Bader_charge_e": -1.33, "segregation_energy_eV": -4.51}}, {"form": "off its site, 0.8 Å from the plane, with one Co site left empty 2.5 Å away", "such_places_per_nm2": 1.31, "r²SCAN+rVV10": {"site_without_the_guest": {"neighbours": "5 Si at a mean 2.30 Å and 3 Co at a mean 2.67 Å", "Voronoi_volume_A3": 14.2}, "guest_off_that_site_A": 2.48, "guest_to_neighbours_A": {"Si": [2.13, 2.15], "Co": [2.28, 2.78], "C": [2.78, 2.82, 3.04, 3.08, 3.28, 3.29, 3.3, 3.41]}, "guest_Voronoi_volume_A3": 17.7, "largest_move_of_the_host_A": 0.39, "guest_Bader_charge_e": -1.32, "segregation_energy_eV": -4.49}}, {"form": "in place of Co, 1.0 Å from the plane", "such_places_per_nm2": 1.31, "r²SCAN+rVV10": {"site_without_the_guest": {"neighbours": "6 Si at a mean 2.32 Å and 5 Co at a mean 2.69 Å", "Voronoi_volume_A3": 12.4}, "guest_off_that_site_A": 1.47, "guest_to_neighbours_A": {"Si": [2.28, 2.52], "Co": [2.3, 2.35], "C": [2.94, 3.0, 3.06, 3.22, 3.23, 3.34, 3.55, 3.63]}, "guest_Voronoi_volume_A3": 16.3, "largest_move_of_the_host_A": 0.29, "guest_Bader_charge_e": -0.86, "segregation_energy_eV": -4.24}}], "lowest_form": {"segregation_energy_eV": {"r²SCAN+rVV10": -4.51, "rev-vdW-DF2": -4.06, "RPBE+D4": -4.13}, "agreement": "The methods agree on the sign. In r²SCAN+rVV10, rev-vdW-DF2 and RPBE+D4 the interface binds the guest. They span 0.45 eV, or 10% of the largest."}, "cohesion": {"method": "The cell is parted between its two materials by 13 Å of vacuum, with a dipole correction, and relaxed. The change in the work of separation is the guest's energy on the faces less that in its lowest form at the interface (Rice and Wang's measure), so a positive one strengthens it and a negative one embrittles it. This is ideal brittle parting, with no plasticity, and it matters only as far as the guest gathers there. r²SCAN+rVV10 relaxed 4 forms on the faces, all but one from the potential. The two materials stay joined at the cell's second interface.", "lab_check": "This sort missed its lab check, of the sign of a guest's effect on adhesion. With the guest in the lowest form that counted on either face, r²SCAN (in some cases r²SCAN+rVV10) had the right sign in 12 of 13 cases where it lowers a measured adhesion, and in 6 of 11 where it raises one (3 of 11 before we found values on oxides' faces unsound, and stopped counting them). With the guest kept on the wire's face those were 9 of 13 and 9 of 11. Most of the measurements are loose, and a bare face can be far more reactive than a real one.", "doubts": ["Some of these results are doubtful; see the notes after them."], "with_the_guest_on_the_face_of_the_wire": {"form": "1.2 Å beyond the outermost plane of the face of CoSi, with one Co site left empty 2.9 Å away", "r²SCAN+rVV10": {"site_without_the_guest": {"neighbours": "5 Si at a mean 2.30 Å and 3 Co at a mean 2.66 Å"}, "guest_off_that_site_A": 2.88, "guest_to_neighbours_A": {"Si": [2.19, 2.29], "Co": [2.49, 2.61]}, "largest_move_of_the_host_A": 0.2, "guest_Bader_charge_e": -1.12, "change_in_work_function_eV": -0.06, "segregation_energy_eV": -5.49}}, "with_the_guest_on_the_face_of_the_other_material": "No form there counted, so there's no value, though that parting may be the easier one.", "notes_on_the_results": {"doubts": ["A form on the faces that relaxed about 0.4 eV lower isn't counted, since in it the guest and another defect lie apart.", "In r²SCAN+rVV10 and RPBE+D4, on the faces, the cell without the guest is magnetic, which may be an artefact."]}}, "structure": {"about": "The lowest form at the interface, relaxed in r²SCAN+rVV10, in Å, from the guest outwards. The interface is normal to z.", "cell": [[8.749, 0.0, 0.0], [0.0, 8.749, 0.0], [1.906, 1.47, 21.306]], "atoms": "S 0.00 0.00 0.00; Co 0.47 -1.26 -1.73; Si 1.27 1.16 -1.39; Si -1.71 -1.24 -0.88; C -0.21 0.86 2.69; C -1.19 -0.12 2.66; C 1.15 0.46 2.66; Si 2.71 -1.17 -0.81; C -0.79 -1.48 2.61; C 1.54 -0.89 2.61; C 0.57 -1.87 2.59; C -0.60 2.21 2.58; Co -1.81 -0.20 -2.93; Co -0.88 -3.35 -0.91; C -2.54 0.27 2.55; C 2.12 1.44 2.54; Si -0.96 1.91 -2.93; Co 0.38 3.23 -1.68; Si -3.14 1.09 -1.55; Co 3.44 1.04 -0.83; Si 0.43 -0.24 -3.75; Si -1.74 3.31 -0.85; Si 1.32 -3.34 -1.39; Co 2.56 -0.23 -2.91; C -1.77 -2.45 2.50; Si -0.94 -2.47 -2.99; C 2.90 -1.29 2.51; C 0.38 3.19 2.52; C -1.96 2.61 2.50; C 1.73 2.79 2.50; C -2.94 1.63 2.49; C 0.96 -3.22 2.50; Si 2.64 3.23 -0.79; C -3.52 -0.70 2.48; Co -3.89 -1.12 -1.62; C 3.48 1.04 2.46; Co 1.29 1.96 -3.78; C -3.12 -2.06 2.46; C 3.88 -0.31 2.47; Co 1.34 -2.41 -3.81; C -1.37 -3.81 2.47; Si -3.09 -3.32 -1.42; C 3.29 -2.64 2.45; Co 3.50 -3.34 -0.81; Si 3.44 1.92 -2.94; C 2.31 -3.62 2.46; Si 3.46 -2.45 -2.92; C -0.02 4.54 2.48; C -2.35 3.96 2.44; C 2.71 3.77 2.45; Co -0.90 1.06 -5.09; Co -3.09 1.97 -3.83; Co -3.93 3.21 -1.63; Co -1.82 4.15 -2.98; Co -3.08 -2.40 -3.81; Si -3.96 -0.27 -3.76; C 4.46 2.02 2.44; Si -1.76 -1.09 -5.14; C -4.10 -3.04 2.41; Co 2.58 4.14 -2.93; C 0.14 -0.46 5.72; C -0.26 0.89 5.71; C 4.06 3.38 2.43; Si 2.62 -1.08 -5.13; C 1.49 -0.86 5.70; Si 0.44 -4.62 -3.76; C -0.84 -1.44 5.74; C 0.72 1.87 5.73; C -1.61 1.29 5.71; Co 0.38 -1.13 -5.98; Co -0.89 -3.32 -5.10; Si 1.25 1.10 -5.93; C -3.71 4.35 2.41; C 2.47 0.12 5.71; C -2.20 -1.05 5.73; Co 3.47 1.06 -5.08; C 2.07 1.47 5.72; C -2.59 0.31 5.71; Si -1.76 3.28 -5.14; C -0.45 -2.80 5.73; C 1.88 -2.21 5.70; C 0.32 3.22 5.75; C 0.91 -3.19 5.72; C -2.01 2.64 5.73; Si 2.61 3.28 -5.12; Si -3.13 1.10 -5.94; Co 0.38 3.24 -5.98; Si -3.95 4.11 -3.75; C -3.18 -2.02 5.72; C -1.03 3.62 5.76; C 3.82 -0.28 5.72; Si 1.25 -3.27 -5.94; C 3.05 2.45 5.72; Co 3.48 -3.32 -5.07; C -1.43 -3.77 5.74; C 3.24 -2.61 5.69; C -2.78 -3.38 5.73; C 1.30 4.20 5.73; C 4.22 -1.63 5.71; Co -4.00 -1.14 -5.98; C -3.36 3.04 5.71; C 2.66 3.81 5.73; Si -3.13 -3.28 -5.94; Co -1.81 -0.22 -7.26; C 4.80 0.70 5.71; C 4.41 2.06 5.71; Si -0.94 1.92 -7.31; Co 2.57 -0.22 -7.26; Si -0.94 -2.45 -7.31; C 3.64 -3.96 5.70; Co -4.00 3.24 -5.99; C -3.76 4.39 5.71; Si 0.43 -0.26 -8.11; Si 3.43 1.92 -7.31; Si 3.44 -2.46 -7.31; Co 1.30 1.96 -8.16; Co 1.30 -2.41 -8.16; Co -1.81 -4.60 -7.26; Co -3.08 1.96 -8.16; Co 2.57 -4.60 -7.26; Si -3.95 -0.27 -8.11; Co -1.20 -0.91 8.91; Co -3.08 -2.41 -8.16; Si -2.01 1.29 8.91; Si 2.36 1.30 8.92; Si 0.43 -4.64 -8.11; Co 3.18 -0.89 8.92; Co -0.88 1.05 -9.44; Si 0.98 -0.96 9.50; Co -1.20 3.47 8.91; Si -2.01 -3.09 8.91; Si -1.75 -1.09 -9.49; Si 2.36 -3.07 8.92; Co 0.15 1.26 9.72; Si 2.62 -1.09 -9.49; Co -0.87 -3.32 -9.44; Co 3.17 3.48 8.91; Co 3.50 1.05 -9.44; Si -3.39 -0.96 9.50; Si 0.98 3.41 9.50; Si -3.95 -4.64 -8.11; Si -1.75 3.28 -9.49; Co 0.15 -3.11 9.73; Co 0.38 -1.12 -10.30; Si 2.62 3.28 -9.49; Si 1.26 1.11 -10.30; Co 3.50 -3.32 -9.44; Si -3.39 3.42 9.49; Co 4.52 1.26 9.72; Co 0.38 3.26 -10.30; Si -3.11 1.11 -10.30; Si 1.26 -3.26 -10.30; Co -3.99 -1.12 -10.30; Co 4.52 -3.11 9.73; Si -3.11 -3.27 -10.30; Co -3.99 3.25 -10.31"}, "notes_on_the_results": {"doubts": ["r²SCAN gives CoSi moments here that are probably that functional's error, and which have moved its values at such interfaces by up to about 30%. So the other methods are the better guide.", "In r²SCAN+rVV10, at the interface, the final single point has forces of up to 0.33 eV/Å, so the form may lie somewhat lower.", "In r²SCAN+rVV10, at the interface, the cell without the guest is magnetic, which may be an artefact."]}, "run_times": ["r²SCAN+rVV10 stresses of the perfect crystal, for its lattice, in the DFT code (8 atoms): 21 s on 16 vCPUs (AMD EPYC).", "relaxations with the learned potential PET-MAD, which propose the guest's sites, 3 runs (128 to 156 atoms): 94 to 853 s each on 16 vCPUs (AMD EPYC, Intel Xeon).", "r²SCAN+rVV10 relaxation, 17 runs (128 to 156 atoms): 109 to 1,929 s each on 8 vCPUs (AMD EPYC, Intel Xeon).", "r²SCAN+rVV10 single point, with a search for lower electronic states, in the DFT code, 3 runs (128 to 156 atoms): 34 to 123 s each on one H200.", "r²SCAN+rVV10 single point, with a search for lower electronic states, in the DFT code, 6 runs (128 to 156 atoms): 554 to 936 s each on 16 vCPUs (AMD EPYC, Intel Xeon).", "rev-vdW-DF2 stresses of the perfect crystal, for its lattice, in the DFT code (8 atoms): 12 s on 16 vCPUs (AMD EPYC).", "rev-vdW-DF2 single point, with a search for lower electronic states, in the DFT code, 5 runs (128 to 156 atoms): 18 to 32 s each on one H100.", "RPBE+D4 stresses of the perfect crystal, for its lattice, in the DFT code (8 atoms): 8 s on 16 vCPUs (AMD EPYC).", "RPBE+D4 single point, with a search for lower electronic states, in the DFT code, 5 runs (128 to 156 atoms): 18 to 40 s each on one H100.", "RPBE+D4 single point, with a search for lower electronic states, in the DFT code, 2 runs (128 to 156 atoms): 18 to 23 s each on one H200.", "rev-vdW-DF2 single point, with a search for lower electronic states, in the DFT code, 2 runs (156 atoms): 22 to 27 s each on one H200.", "r²SCAN+rVV10 relaxation (156 atoms): 47 s on one H200.", "r²SCAN+rVV10 relaxation, 5 runs (156 atoms): 29 to 58 s each on one H100.", "r²SCAN+rVV10 single point, with a search for lower electronic states, in the DFT code, 3 runs (156 atoms): 49 to 57 s each on one H100.", "r²SCAN relaxation (128 atoms): 78 s on 8 vCPUs (AMD EPYC).", "r²SCAN single point, with a search for lower electronic states, in the DFT code (128 atoms): 32 s on one H200.", "r²SCAN single point, with a search for lower electronic states, in the DFT code, 3 runs (128 to 432 atoms): 41 to 209 s each on one H100.", "r²SCAN relaxation (432 atoms): 17 s on one H100."]}